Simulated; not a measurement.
{"formula": "NaBa3SbO6", "space_group": "R-3c", "property": "electronic permittivity and Born charges", "method": {"name": "HSE06 perturbation theory, with the ions held, on the structure from r²SCAN", "program": "dft", "known_error": "In our tests of HSE06 on 19 crystals without moments, the electronic permittivity was typically 2% from the measured one, and at worst 35% too low."}, "notes": ["The indices and the reflectance, at normal incidence, hold well below the gap and above the vibrations, and the polarisability is by Clausius and Mossotti's relation. A single permittivity is a mean over directions, and the single index and the reflectance follow from the mean electronic permittivity. The principal indices are listed lowest first, and the birefringence is their spread.", "Tensors have x along a and y in the plane of a and b, and a Born tensor is that of the atom at its site's listed position, with a row for each direction of the field.", "The structure's stability wasn't tested in HSE06.", "The values leave out spin–orbit coupling.", "The remaining notes are on the crystal's structure and ground state.", "The gap in r²SCAN is typically 20 to 30% too narrow, by our tests."], "structure": {"cell": {"a": 10.283, "c": 11.958}, "sites": [["Na", "6a", 0, 0, 0.25], ["Ba", "18e", 0.3502, 0, 0.25], ["Sb", "6b", 0, 0, 0], ["O", "36f", 0.0176, 0.1677, 0.4012]], "relaxed_in": "r²SCAN", "starting_structure": "a calculated one from the Materials Project"}, "values": {"electronic_permittivity": 3.5, "refractive_index": 1.87, "principal_refractive_indices": [1.842, 1.887, 1.887], "birefringence": 0.045, "reflectance_below_the_gap": 0.092, "electronic_polarisability_Å3_per_formula_unit": 19.8, "electronic_permittivity_tensor": [[3.56, 0, 0], [0, 3.56, 0], [0, 0, 3.39]], "born_charges_e": [{"site": "Na", "mean": 1.05, "tensor": [[0.92, 0, 0], [0, 0.92, 0], [0, 0, 1.31]]}, {"site": "Ba", "mean": 2.69, "tensor": [[2.67, 0, 0], [0, 2.84, 0.41], [0, 0.44, 2.56]]}, {"site": "Sb", "mean": 4.52, "tensor": [[4.75, 0, 0], [0, 4.75, 0], [0, 0, 4.08]]}, {"site": "O", "mean": -2.27, "tensor": [[-2.19, 0.19, -0.23], [0.19, -2.46, 0.47], [-0.23, 0.46, -2.18]]}]}, "ground_state": {"method": "r²SCAN", "program": "dft", "energy_above_hull_meV_per_atom": 0, "magnetic_order": "none"}, "run_times": {"this_property": ["HSE06 single point (22 atoms, 2×2×2 k-mesh): 9 s on 16 vCPUs (AMD EPYC).", "HSE06 DFPT permittivity and Born charges with their ground state (22 atoms, 2×2×2 k-mesh, further k-points of its own for the field's response): 35 s on 16 vCPUs (AMD EPYC).", "Together these used 12 vCPU-minutes."]}}